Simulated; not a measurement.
{"subject": "Segregation of Cl to the coincidence interface of Ir(111) with Al-terminated α-Al2O3(0001)", "series": ["Guests at the coincidence interface of Ir(111) with Al-terminated α-Al2O3(0001), in which the guest changes", "Cl at the interfaces of Ir (fcc), in which the other material or the faces that meet changes"], "method": "Plane-wave PAW r²SCAN, at a cutoff of 570 eV, with no spin–orbit coupling, zero-point energy or entropy. The periodic cell has 152 sites and one guest for every 0.77 nm² of the interface, 9.4 Å from its images. Its size is fixed, and its second interface, whose atoms are held, is 13.1 Å away across the Ir. The learned potential PET-MAD proposed forms at the interface from 47 starts. r²SCAN relaxed 6 of those forms, mostly the likeliest to be lowest. The perfect crystal, in a cell of 108 sites, was searched likewise. The starts had the guest both on sites and in holes, and an atom that it replaces goes to the perfect crystal. A guest beside a vacancy wasn't tried, and a large one may lie lower there. Nor was it tried on the sites of the Al2O3 or inside that, where it may lie lower. Relaxations ran to 0.015 eV/Å, looser than the program's default, on 6 k-points with a Gaussian smearing of 0.25 eV. Each energy is a single point on 36 k-points, at a smearing of 0.15 eV, with a search for lower electronic states, extrapolated to no smearing. In those the program solves a few k-points and interpolates to the rest, which isn't its default, and the search's trials take a coarser mesh. The other cells' meshes are about as dense. The other methods are such single points on r²SCAN's lowest structures, scaled to their own volume of Ir: PBEsol (510 eV, lengths × 0.9959) and RPBE (510 eV, lengths × 1.011). Neighbours are an element's atoms up to 1.25 times as far as its nearest. A Bader charge is left out where the program warned that the basins are ill-defined. A segregation energy is a form's energy less that of the guest's lowest form in the perfect crystal, so a negative one means that the interface binds it. Whether the guest would dissolve or precipitate isn't tested.", "known_errors": "In our tests on 6 cases at interfaces, twice the area moved the lowest segregation energy by 0.04 eV on average (8% of the mean size, and at most 0.11 eV), and the change in the work of separation by 0.07 eV on average (8% of the mean size, and at most 0.18 eV). Harder searches on other potentials found a form over 0.05 eV lower, in the bulk or at the interface, in none of 20 random cases, and on the faces in 4 of 20. None of those tests had a compound wire or SiO2. ", "lab_check": "Too few measurements could be compared to pass or fail our segregation energies at interfaces. Against the only one, a loosely measured enthalpy at Al's interface with Al₂O₃, r²SCAN bound the guest too weakly, by 57% of the measured size.", "clean_interface": {"method": "r²SCAN", "surface_cells_of_wire_and_partner": [3, 1], "angle_between_their_shortest_lattice_vectors_deg": 30.0, "wire_strain_percent": 0, "partner_principal_strains_percent": [-1.1, -1.1], "wire_thickness_A": 13.1, "partner_thickness_A": 9.6, "wire_atoms_in_a_full_layer": 12, "wire_atoms_added_at_the_interface": 0, "wires_outer_layers": [{"atoms": 12, "spacing_from_the_partners_first_layer_A": 2.04}], "pairs_across_the_interface": {"Ir-Al": {"shortest_A": 2.61, "within_3.14_A": {"pairs_per_nm2": 15.6, "mean_A": 2.61}}, "Ir-O": {"shortest_A": 2.55}}, "work_of_separation_J_m2": 1.23, "work_of_parting_one_layer_within_the_wire_J_m2": 4.98, "found_by": "learned potentials' searches over translations and the number of the wire's atoms, with the lowest forms relaxed in r²SCAN. The orientation and termination were chosen, and the interface was kept sharp.", "works_between_the_materials": "They're of this form in a slab with the oxide's far face bare, since a second interface raises them."}, "in_the_perfect_crystal": [{"form": "in place of Ir", "r²SCAN": {"site_without_the_guest": {"neighbours": "12 Ir at a mean 2.72 Å", "Voronoi_volume_A3": 14.2}, "guest_off_that_site_A": 0.6, "guest_to_neighbours_A": {"Ir": [2.34, 2.34, 2.34, 2.84, 2.84, 2.84, 2.84, 2.84, 2.84]}, "guest_Voronoi_volume_A3": 14.7, "largest_move_of_the_host_A": 0.09, "guest_Bader_charge_e": -0.31}}], "at_the_interface": [{"form": "in place of Ir, 0.7 Å from the plane (the roomiest site)", "such_places_per_nm2": 15.62, "r²SCAN": {"site_without_the_guest": {"neighbours": "1 O at a mean 2.55 Å, 1 Al at a mean 2.61 Å and 9 Ir at a mean 2.72 Å", "Voronoi_volume_A3": 14.5}, "guest_off_that_site_A": 0.69, "guest_to_neighbours_A": {"Ir": [2.28, 2.29, 2.84], "O": [2.53, 3.09, 3.12], "Al": [2.79, 3.02, 3.43]}, "guest_Voronoi_volume_A3": 15.6, "largest_move_of_the_host_A": 0.25, "guest_Bader_charge_e": -0.39, "segregation_energy_eV": -2.17}}, {"form": "in place of Ir, 2.8 Å from the plane (the tightest site)", "such_places_per_nm2": 5.21, "r²SCAN": {"site_without_the_guest": {"neighbours": "12 Ir at a mean 2.71 Å", "Voronoi_volume_A3": 14.0}, "guest_off_that_site_A": 0.92, "guest_to_neighbours_A": {"Ir": [2.19, 2.25, 2.25]}, "guest_Voronoi_volume_A3": 14.7, "largest_move_of_the_host_A": 0.41, "guest_Bader_charge_e": -0.3, "segregation_energy_eV": -0.63}}, {"form": "interstitial, on the plane", "such_places_per_nm2": 5.21, "r²SCAN": {"nearest_site_of_the_clean_cell_A": 1.9, "guest_to_neighbours_A": {"Ir": [2.18, 2.18, 2.18], "O": [2.35, 2.35, 2.35], "Al": [2.87, 2.89, 2.89, 2.89]}, "guest_Voronoi_volume_A3": 11.8, "largest_move_of_the_host_A": 0.37, "guest_Bader_charge_e": -0.18, "segregation_energy_eV": -0.46}}, {"form": "in place of Ir, 3.9 Å from the plane", "such_places_per_nm2": 5.21, "r²SCAN": {"site_without_the_guest": {"neighbours": "12 Ir at a mean 2.71 Å", "Voronoi_volume_A3": 14.0}, "guest_off_that_site_A": 0.66, "guest_to_neighbours_A": {"Ir": [2.29, 2.29, 2.29, 2.86, 2.86, 2.86]}, "guest_Voronoi_volume_A3": 14.4, "largest_move_of_the_host_A": 0.13, "guest_Bader_charge_e": -0.31, "segregation_energy_eV": -0.42}}, {"form": "interstitial, on the plane", "such_places_per_nm2": 5.21, "r²SCAN": {"nearest_site_of_the_clean_cell_A": 1.88, "guest_to_neighbours_A": {"Ir": [2.18, 2.18, 2.18], "O": [2.41, 2.41, 2.41], "Al": [2.62, 2.89, 2.89, 2.89]}, "guest_Voronoi_volume_A3": 11.9, "largest_move_of_the_host_A": 0.35, "guest_Bader_charge_e": -0.25, "segregation_energy_eV": -0.37}}, {"form": "in place of Ir, 3.8 Å from the plane", "such_places_per_nm2": 5.21, "r²SCAN": {"site_without_the_guest": {"neighbours": "12 Ir at a mean 2.72 Å", "Voronoi_volume_A3": 14.2}, "guest_off_that_site_A": 0.64, "guest_to_neighbours_A": {"Ir": [2.31, 2.31, 2.31, 2.84, 2.84, 2.84, 2.84, 2.84, 2.84]}, "guest_Voronoi_volume_A3": 14.7, "largest_move_of_the_host_A": 0.12, "segregation_energy_eV": -0.28}}], "lowest_form": {"segregation_energy_eV": {"r²SCAN": -2.17, "PBEsol": -2.05, "RPBE": -2.08}, "agreement": "The methods agree on the sign. In r²SCAN, PBEsol and RPBE the interface binds the guest. They span 0.12 eV, or 6% of the largest."}, "cohesion": {"method": "The cell is parted between its two materials by 13 Å of vacuum, with a dipole correction, and relaxed. The change in the work of separation is the guest's energy on the faces less that in its lowest form at the interface (Rice and Wang's measure), so a positive one strengthens it and a negative one embrittles it. This is ideal brittle parting, with no plasticity, and it matters only as far as the guest gathers there. r²SCAN relaxed 4 of the potential's forms on the faces. The two materials stay joined at the cell's second interface.", "lab_check": "This sort missed its lab check, of the sign of a guest's effect on adhesion. With the guest in the lowest form that counted on either face, r²SCAN (in some cases r²SCAN+rVV10) had the right sign in 12 of 13 cases where it lowers a measured adhesion, and in 6 of 11 where it raises one (3 of 11 before we found values on oxides' faces unsound, and stopped counting them). With the guest kept on the wire's face those were 9 of 13 and 9 of 11. Most of the measurements are loose, and a bare face can be far more reactive than a real one.", "with_the_guest_on_the_face_of_the_wire": {"form": "added, 1.9 Å beyond the outermost plane of the face of Ir", "r²SCAN": {"guest_to_neighbours_A": {"Ir": [2.49, 2.49, 2.49]}, "largest_move_of_the_host_A": 0.06, "guest_Bader_charge_e": -0.37, "change_in_work_function_eV": -0.24, "segregation_energy_eV": -6.26}, "change_in_work_of_separation_eV_per_guest": {"r²SCAN": -4.09, "PBEsol": -3.93, "RPBE": -3.82}, "at_this_coverage": {"r²SCAN": {"J_m2": -0.85, "percent_of_the_clean_work": -69.4}}, "agreement": "The methods agree on the sign. In r²SCAN, PBEsol and RPBE it lowers the work of this parting, which may not be the easiest. They span 0.27 eV, or 7% of the largest."}, "with_the_guest_on_the_face_of_the_other_material": "No value is given. In this cell a guest there can trade electrons with the wire, through the second interface, which it couldn't once they were parted. "}, "structure": {"about": "The lowest form at the interface, relaxed in r²SCAN, in Å, from the guest outwards. The interface is normal to z.", "cell": [[8.156, 4.709, 0.0], [-8.156, 4.709, 0.0], [0.0, 0.0, 22.631]], "atoms": "Cl 0.00 0.00 0.00; Ir -0.73 -2.13 -0.35; Ir -2.22 0.46 -0.35; O 0.56 0.41 2.44; Al 1.91 1.14 1.68; Ir 1.99 -2.00 -0.36; Ir -0.75 2.74 -0.36; Ir 0.59 -1.21 -2.60; Ir -0.77 1.15 -2.60; Al -2.16 -1.22 1.72; O -2.09 0.43 2.24; O -0.73 -2.05 2.24; Ir 1.93 1.14 -2.52; Ir 3.36 0.31 -0.34; Ir 1.94 2.78 -0.35; Al 0.58 -1.20 3.16; O -0.73 2.63 2.20; O 1.96 -1.90 2.21; Ir -2.13 -1.21 -2.54; Al -0.77 1.14 3.43; O 3.35 0.28 2.18; O 1.96 2.81 2.19; Ir -3.58 -2.05 -0.34; Ir 3.28 -1.19 -2.54; Ir 0.59 3.47 -2.54; Al 1.93 -3.57 1.72; Ir 0.53 -4.39 -0.36; Ir -0.78 -3.57 -2.57; Ir -3.49 1.14 -2.57; O -0.69 -0.49 4.41; O -3.61 -2.02 2.20; Al 0.57 3.49 3.12; Ir 1.93 -3.57 -2.53; Al -3.50 1.14 3.13; O 1.87 -0.52 4.42; Ir -0.78 -0.43 -4.76; Ir -4.82 0.33 -0.34; Al 3.29 -1.22 3.39; O 0.56 2.07 4.41; O 0.48 -4.36 2.22; Al -0.79 -3.56 3.39; Ir 4.60 -2.02 -0.36; Ir 1.94 -0.43 -4.74; Ir 0.58 1.93 -4.74; O 0.57 -2.68 4.38; O -2.24 1.86 4.38; O -4.81 0.29 2.21; Ir 4.65 1.15 -2.55; O 4.56 -2.01 2.23; Ir 0.58 -2.80 -4.76; Ir -2.15 1.93 -4.76; O -3.51 -0.33 4.37; Ir -4.85 -1.23 -2.56; O -2.25 -2.84 4.36; Al 1.93 1.13 5.22; Al 4.64 1.13 3.11; Al -2.15 -1.22 5.23; O 3.38 1.87 4.35; Al 0.57 -1.22 5.73; Ir -2.14 -2.79 -4.74; Ir -3.50 -0.43 -4.74; Ir 6.02 0.39 -0.34; Al -4.87 -1.21 3.38; Ir 3.30 1.93 -4.76; O -0.70 4.23 4.36; Al 6.00 -1.22 1.72; O 4.64 -0.32 4.36; Ir 3.29 -2.78 -4.74; O 6.05 0.44 2.21; Al 1.93 -3.57 5.22; O 0.66 0.41 6.57; Ir 6.02 -1.22 -2.53; Ir 4.65 -0.43 -4.74; Al 0.57 3.49 5.71; O -4.77 1.87 4.37; Al -3.51 1.14 5.71; O -2.15 0.24 6.57; O -0.89 -1.96 6.57; Ir 0.58 0.35 -6.98; O 1.94 -2.12 6.57; O -0.89 2.76 6.57; Ir -0.78 -2.00 -6.99; O 3.20 0.41 6.56; Ir -2.14 0.35 -6.98; O 1.94 2.60 6.57; Al 4.65 1.14 5.70; Ir 1.93 -2.00 -6.99; Ir -0.78 2.71 -6.99; O -3.42 -1.94 6.56; Al -0.79 1.14 7.54; O -6.31 -0.49 4.36; Ir 3.29 0.35 -6.99; Ir 1.93 2.71 -6.99; Ir -6.21 -0.44 -4.74; O 0.66 -4.30 6.56; Al 6.01 -1.21 5.22; Ir -3.51 -2.01 -6.97; Al 1.93 1.14 7.80; Al -2.14 -1.22 7.81; O -4.96 0.40 6.56; Ir 0.58 -4.35 -6.97; Al 3.29 -1.22 7.54; O 4.74 -1.94 6.56; Al -0.79 -3.57 7.54; Ir -4.86 0.35 -6.98; Ir 4.66 -2.01 -6.97; O -0.84 -0.36 8.71; Ir 7.37 -0.44 -4.74; Al 1.93 -3.57 7.81; O 6.01 0.24 6.56; O 0.54 1.84 8.71; O 2.02 -0.42 8.71; Al -4.86 -1.22 7.54; O -2.05 1.93 8.71; O 0.54 -2.87 8.71; Ir 6.01 0.35 -6.98; Ir -0.78 1.14 -9.16; Ir 0.57 -1.22 -9.20; Al 0.57 -1.22 9.22; O -2.05 -2.78 8.71; O -3.54 -0.52 8.71; Ir 1.93 1.14 -9.16; Ir -2.15 -1.22 -9.16; O 3.24 1.99 8.71; O 3.24 -2.71 8.71; Ir 3.30 -1.22 -9.16; Ir 0.57 3.49 -9.20; Ir -0.78 -3.57 -9.16; O 4.61 -0.52 8.71; Al 0.57 3.49 9.22; Ir -3.50 1.14 -9.20; Al 6.01 -1.22 7.80; Al -3.50 1.14 9.22; Ir 1.93 -3.57 -9.16; Ir 4.65 1.14 -9.20; Al 4.65 1.14 9.22; Ir -4.86 -1.22 -9.16; O -6.13 -0.42 8.71; Ir 6.01 -1.22 -9.16; Ir -0.84 -0.40 11.26; O 7.32 -0.36 8.71; Ir 0.57 1.86 11.26; Ir 1.99 -0.40 11.26; Ir -2.09 1.95 11.26; Ir 0.57 -2.85 11.26; Ir -2.09 -2.76 11.26; Ir -3.51 -0.50 11.26; Ir 3.24 1.96 11.26; Ir 3.24 -2.75 11.26; Ir 4.65 -0.50 11.26; Ir -6.17 -0.40 11.26; Ir 7.32 -0.40 11.26"}, "run_times": ["relaxations with the learned potential PET-MAD, which propose the guest's sites, 3 runs (108 to 152 atoms): 163 to 451 s each on 16 vCPUs (AMD EPYC).", "r²SCAN relaxation, 11 runs (108 to 153 atoms): 135 to 2,667 s each on 8 vCPUs (AMD EPYC, Intel Xeon).", "r²SCAN single point, with a search for lower electronic states, in the DFT code, 2 runs (108 to 152 atoms): 302 to 825 s each on 16 vCPUs (AMD EPYC, Intel Xeon).", "r²SCAN single point, with a search for lower electronic states, in the DFT code, 9 runs (108 to 153 atoms): 46 to 98 s each on one H100.", "PBEsol stresses of the perfect crystal, for its lattice, in the DFT code (1 atoms): 5 s on 16 vCPUs (AMD EPYC).", "PBEsol single point, with a search for lower electronic states, in the DFT code, 2 runs (108 to 152 atoms): 203 to 595 s each on 16 vCPUs (AMD EPYC).", "PBEsol single point, with a search for lower electronic states, in the DFT code, 2 runs (108 to 152 atoms): 22 to 34 s each on one H200.", "RPBE stresses of the perfect crystal, for its lattice, in the DFT code (1 atoms): 5 s on 16 vCPUs (AMD EPYC).", "RPBE single point, with a search for lower electronic states, in the DFT code, 2 runs (108 to 152 atoms): 144 to 529 s each on 16 vCPUs (AMD EPYC, Intel Xeon).", "RPBE single point, with a search for lower electronic states, in the DFT code, 4 runs (108 to 153 atoms): 26 to 37 s each on one H100.", "PBEsol single point, with a search for lower electronic states, in the DFT code, 3 runs (152 to 153 atoms): 25 to 41 s each on one H100.", "r²SCAN relaxation (152 atoms): 748 s on 16 vCPUs (Intel Xeon).", "r²SCAN relaxation, 5 runs (152 to 153 atoms): 18 to 31 s each on one H100.", "r²SCAN single point, with a search for lower electronic states, in the DFT code (152 atoms): 72 s on one H200.", "RPBE single point, with a search for lower electronic states, in the DFT code (152 atoms): 35 s on one H200."]}